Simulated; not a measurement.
{"formula": "MnInZrF7", "space_group": "Cmcm", "property": "shifts of the vibrations at Γ with pressure", "method": {"name": "harmonic modes at Γ, from force constants by displacements in r²SCAN+U, in cells with 2% less and more volume, with the shape and atoms relaxed, in the same magnetic order", "program": "The DFT code, with our own scripts for the modes and their slopes", "known_error": "We haven't tested a magnet's slopes against measurement, but in 14 insulators without moments, half of 62 measured slopes, all under 10 cm⁻¹ per GPa, were met within 0.4."}, "notes": ["A Grüneisen parameter is −d ln ν/d ln V, and a slope is that times the frequency over the bulk modulus, both at zero pressure and 0 K.", "A line whose frequency is imaginary or zero is given no shift.", "Under 50 cm⁻¹ neither a Grüneisen parameter nor a slope counts as a value, since a small error in the forces can change them much.", "In our tests, two codes' Grüneisen parameters differed by up to 0.15 for lines above 170 cm⁻¹, and mostly by up to 0.4 for those from 90 to 150, and none under 90 was compared. For a line near 90 cm⁻¹ that pressure softens fast, they were −5.9 and −4.4.", "Polar modes are taken at their transverse frequencies.", "The magnetic order lowers the symmetry, and so splits some lines. Their means are given.", "A negative frequency is an imaginary one.", "Wavevectors q are in the reciprocal axes of the conventional cell. After ≡ comes the shortest equivalent one.", "The remaining notes are on the crystal's structure and ground state.", "In our tests on five chlorides and bromides, the gap in r²SCAN with a U was up to 1.5 eV too narrow. We have tested no fluoride, whose gap may be several eV too narrow.", "r²SCAN+U can choose the wrong magnetic order, or give one to a crystal that really has none."], "caution": "Some of these results are doubtful; see the notes after them.", "values": {"highest_mode_slope_cm-1_per_GPa": null, "highest_mode_gruneisen_parameter": null, "least_gruneisen_parameter_of_modes_from_50_cm-1": null, "modes": [{"frequency_cm-1": -58, "symmetry": "B1u", "allowed_in": "infrared", "gruneisen_parameter": null, "slope_cm-1_per_GPa": null, "kinetic_energy_and_motion": "F 53%, In 42%"}, {"frequency_cm-1": -54, "symmetry": "B1u", "allowed_in": "infrared", "gruneisen_parameter": null, "slope_cm-1_per_GPa": null, "kinetic_energy_and_motion": "F 56%, In 39%"}, {"frequency_cm-1": -30, "symmetry": "Au", "allowed_in": "neither Raman nor infrared", "gruneisen_parameter": null, "slope_cm-1_per_GPa": null, "kinetic_energy_and_motion": "F 74%, In 26%"}, {"frequency_cm-1": 7, "symmetry": "B3g", "allowed_in": "Raman", "gruneisen_parameter": null, "slope_cm-1_per_GPa": null, "kinetic_energy_and_motion": "F 99%"}, {"frequency_cm-1": 37, "symmetry": "Au", "allowed_in": "neither Raman nor infrared", "gruneisen_parameter": null, "slope_cm-1_per_GPa": null, "kinetic_energy_and_motion": "In 74%, F 26%"}, {"frequency_cm-1": 41, "symmetry": "B2g", "allowed_in": "Raman", "gruneisen_parameter": null, "slope_cm-1_per_GPa": null, "kinetic_energy_and_motion": "F 100%"}, {"frequency_cm-1": 45, "symmetry": "B3u", "allowed_in": "infrared", "gruneisen_parameter": null, "slope_cm-1_per_GPa": null, "kinetic_energy_and_motion": "In 70%, F 19%"}, {"frequency_cm-1": 47, "symmetry": "B1u", "allowed_in": "infrared", "gruneisen_parameter": null, "slope_cm-1_per_GPa": null, "kinetic_energy_and_motion": "In 83%, F 17%"}, {"frequency_cm-1": 53, "symmetry": "B2u", "allowed_in": "infrared", "gruneisen_parameter": null, "slope_cm-1_per_GPa": null, "kinetic_energy_and_motion": "In 65%, F 29%"}, {"frequency_cm-1": 56, "symmetry": "B1g", "allowed_in": "Raman", "gruneisen_parameter": null, "slope_cm-1_per_GPa": null, "kinetic_energy_and_motion": "F 40%, Zr 37%, Mn 23%"}, {"frequency_cm-1": 71, "symmetry": "Ag", "allowed_in": "Raman", "gruneisen_parameter": null, "slope_cm-1_per_GPa": null, "kinetic_energy_and_motion": "F 46%, Zr 34%, Mn 20%"}, {"frequency_cm-1": 77, "symmetry": "B2u", "allowed_in": "infrared", "gruneisen_parameter": null, "slope_cm-1_per_GPa": null, "kinetic_energy_and_motion": "In 99%"}, {"frequency_cm-1": 80, "symmetry": "B1u", "allowed_in": "infrared", "gruneisen_parameter": null, "slope_cm-1_per_GPa": null, "kinetic_energy_and_motion": "F 95%"}, {"frequency_cm-1": 82, "symmetry": "B2g", "allowed_in": "Raman", "gruneisen_parameter": null, "slope_cm-1_per_GPa": null, "kinetic_energy_and_motion": "F 100%"}, {"frequency_cm-1": 96, "symmetry": "B3g", "allowed_in": "Raman", "gruneisen_parameter": null, "slope_cm-1_per_GPa": null, "kinetic_energy_and_motion": "F 65%, Zr 21%"}, {"frequency_cm-1": 106, "symmetry": "B3g", "allowed_in": "Raman", "gruneisen_parameter": null, "slope_cm-1_per_GPa": null, "kinetic_energy_and_motion": "F 55%, Zr 27%, Mn 18%"}, {"frequency_cm-1": 119, "symmetry": "Au", "allowed_in": "neither Raman nor infrared", "gruneisen_parameter": null, "slope_cm-1_per_GPa": null, "kinetic_energy_and_motion": "F 100%"}, {"frequency_cm-1": 123, "symmetry": "B3u", "allowed_in": "infrared", "gruneisen_parameter": null, "slope_cm-1_per_GPa": null, "kinetic_energy_and_motion": "F 87%"}, {"frequency_cm-1": 123, "symmetry": "B1g", "allowed_in": "Raman", "gruneisen_parameter": null, "slope_cm-1_per_GPa": null, "kinetic_energy_and_motion": "F 87%"}, {"frequency_cm-1": 135, "symmetry": "Ag", "allowed_in": "Raman", "gruneisen_parameter": null, "slope_cm-1_per_GPa": null, "kinetic_energy_and_motion": "F 88%"}, {"frequency_cm-1": 139, "symmetry": "B3u", "allowed_in": "infrared", "gruneisen_parameter": null, "slope_cm-1_per_GPa": null, "kinetic_energy_and_motion": "F 91%"}, {"frequency_cm-1": 149, "symmetry": "B1g", "allowed_in": "Raman", "gruneisen_parameter": null, "slope_cm-1_per_GPa": null, "kinetic_energy_and_motion": "F 98%"}, {"frequency_cm-1": 155, "symmetry": "B2u", "allowed_in": "infrared", "gruneisen_parameter": null, "slope_cm-1_per_GPa": null, "kinetic_energy_and_motion": "F 77%"}, {"frequency_cm-1": 180, "symmetry": "B3g", "allowed_in": "Raman", "gruneisen_parameter": null, "slope_cm-1_per_GPa": null, "kinetic_energy_and_motion": "F 70%, Mn 28%"}, {"frequency_cm-1": 185, "symmetry": "B1u", "allowed_in": "infrared", "gruneisen_parameter": null, "slope_cm-1_per_GPa": null, "kinetic_energy_and_motion": "F 83%"}, {"frequency_cm-1": 186, "symmetry": "Au", "allowed_in": "neither Raman nor infrared", "gruneisen_parameter": null, "slope_cm-1_per_GPa": null, "kinetic_energy_and_motion": "F 100%"}, {"frequency_cm-1": 190, "symmetry": "B1u", "allowed_in": "infrared", "gruneisen_parameter": null, "slope_cm-1_per_GPa": null, "kinetic_energy_and_motion": "F 69%, Mn 25%"}, {"frequency_cm-1": 202, "symmetry": "B2u", "allowed_in": "infrared", "gruneisen_parameter": null, "slope_cm-1_per_GPa": null, "kinetic_energy_and_motion": "Mn 68%, Zr 17%; stretches Mn–F"}, {"frequency_cm-1": 204, "symmetry": "B3g", "allowed_in": "Raman", "gruneisen_parameter": null, "slope_cm-1_per_GPa": null, "kinetic_energy_and_motion": "F 95%"}, {"frequency_cm-1": 210, "symmetry": "Ag", "allowed_in": "Raman", "gruneisen_parameter": null, "slope_cm-1_per_GPa": null, "kinetic_energy_and_motion": "Mn 67%, F 20%; stretches Mn–F"}, {"frequency_cm-1": 228, "symmetry": "B2g", "allowed_in": "Raman", "gruneisen_parameter": null, "slope_cm-1_per_GPa": null, "kinetic_energy_and_motion": "F 100%"}, {"frequency_cm-1": 244, "symmetry": "B3u", "allowed_in": "infrared", "gruneisen_parameter": null, "slope_cm-1_per_GPa": null, "kinetic_energy_and_motion": "Mn 63%, F 27%; stretches Mn–F"}, {"frequency_cm-1": 253, "symmetry": "B1g", "allowed_in": "Raman", "gruneisen_parameter": null, "slope_cm-1_per_GPa": null, "kinetic_energy_and_motion": "Mn 60%, F 35%; stretches Mn–F"}, {"frequency_cm-1": 268, "symmetry": "B1u", "allowed_in": "infrared", "gruneisen_parameter": null, "slope_cm-1_per_GPa": null, "kinetic_energy_and_motion": "Mn 46%, Zr 40%; stretches Mn–F"}, {"frequency_cm-1": 286, "symmetry": "B3u", "allowed_in": "infrared", "gruneisen_parameter": null, "slope_cm-1_per_GPa": null, "kinetic_energy_and_motion": "F 72%, Zr 28%"}, {"frequency_cm-1": 294, "symmetry": "B1g", "allowed_in": "Raman", "gruneisen_parameter": null, "slope_cm-1_per_GPa": null, "kinetic_energy_and_motion": "F 73%, Zr 27%"}, {"frequency_cm-1": 297, "symmetry": "B2u", "allowed_in": "infrared", "gruneisen_parameter": null, "slope_cm-1_per_GPa": null, "kinetic_energy_and_motion": "F 69%, Zr 29%; stretches Mn–F"}, {"frequency_cm-1": 302, "symmetry": "Ag", "allowed_in": "Raman", "gruneisen_parameter": null, "slope_cm-1_per_GPa": null, "kinetic_energy_and_motion": "F 72%, Zr 28%"}, {"frequency_cm-1": 321, "symmetry": "B3g", "allowed_in": "Raman", "gruneisen_parameter": null, "slope_cm-1_per_GPa": null, "kinetic_energy_and_motion": "F 43%, Mn 36%, Zr 21%; stretches Mn–F"}, {"frequency_cm-1": 328, "symmetry": "B3u", "allowed_in": "infrared", "gruneisen_parameter": null, "slope_cm-1_per_GPa": null, "kinetic_energy_and_motion": "F 97%; stretches Zr–F"}, {"frequency_cm-1": 334, "symmetry": "B1g", "allowed_in": "Raman", "gruneisen_parameter": null, "slope_cm-1_per_GPa": null, "kinetic_energy_and_motion": "F 98%; stretches Zr–F"}, {"frequency_cm-1": 365, "symmetry": "B3u", "allowed_in": "infrared", "gruneisen_parameter": null, "slope_cm-1_per_GPa": null, "kinetic_energy_and_motion": "F 92%; stretches Mn–F"}, {"frequency_cm-1": 366, "symmetry": "B1g", "allowed_in": "Raman", "gruneisen_parameter": null, "slope_cm-1_per_GPa": null, "kinetic_energy_and_motion": "F 91%; stretches Mn–F"}, {"frequency_cm-1": 368, "symmetry": "B2u", "allowed_in": "infrared", "gruneisen_parameter": null, "slope_cm-1_per_GPa": null, "kinetic_energy_and_motion": "F 99%"}, {"frequency_cm-1": 374, "symmetry": "Ag", "allowed_in": "Raman", "gruneisen_parameter": null, "slope_cm-1_per_GPa": null, "kinetic_energy_and_motion": "F 100%"}, {"frequency_cm-1": 407, "symmetry": "Ag", "allowed_in": "Raman", "gruneisen_parameter": null, "slope_cm-1_per_GPa": null, "kinetic_energy_and_motion": "F 83%, Zr 17%; stretches Zr–F"}, {"frequency_cm-1": 411, "symmetry": "B2u", "allowed_in": "infrared", "gruneisen_parameter": null, "slope_cm-1_per_GPa": null, "kinetic_energy_and_motion": "F 79%, Zr 21%; stretches Zr–F"}, {"frequency_cm-1": 418, "symmetry": "B3u", "allowed_in": "infrared", "gruneisen_parameter": null, "slope_cm-1_per_GPa": null, "kinetic_energy_and_motion": "F 81%, Zr 18%; stretches Zr–F"}, {"frequency_cm-1": 420, "symmetry": "B1g", "allowed_in": "Raman", "gruneisen_parameter": null, "slope_cm-1_per_GPa": null, "kinetic_energy_and_motion": "F 79%, Zr 19%; stretches Zr–F"}, {"frequency_cm-1": 429, "symmetry": "B2u", "allowed_in": "infrared", "gruneisen_parameter": null, "slope_cm-1_per_GPa": null, "kinetic_energy_and_motion": "F 100%; stretches Zr–F"}, {"frequency_cm-1": 458, "symmetry": "Ag", "allowed_in": "Raman", "gruneisen_parameter": null, "slope_cm-1_per_GPa": null, "kinetic_energy_and_motion": "F 97%; stretches Zr–F and Mn–F"}, {"frequency_cm-1": 469, "symmetry": "Ag", "allowed_in": "Raman", "gruneisen_parameter": null, "slope_cm-1_per_GPa": null, "kinetic_energy_and_motion": "F 96%; stretches Zr–F and Mn–F"}, {"frequency_cm-1": 485, "symmetry": "B1u", "allowed_in": "infrared", "gruneisen_parameter": null, "slope_cm-1_per_GPa": null, "kinetic_energy_and_motion": "F 80%, Zr 20%; stretches Zr–F"}, {"frequency_cm-1": 498, "symmetry": "B3g", "allowed_in": "Raman", "gruneisen_parameter": null, "slope_cm-1_per_GPa": null, "kinetic_energy_and_motion": "F 74%, Zr 26%; stretches Zr–F"}, {"frequency_cm-1": 534, "symmetry": "B2u", "allowed_in": "infrared", "gruneisen_parameter": null, "slope_cm-1_per_GPa": null, "kinetic_energy_and_motion": "F 98%; stretches Zr–F and Mn–F"}, {"frequency_cm-1": 576, "symmetry": "B2u", "allowed_in": "infrared", "gruneisen_parameter": null, "slope_cm-1_per_GPa": null, "kinetic_energy_and_motion": "F 100%; stretches Zr–F and Mn–F"}, {"frequency_cm-1": 585, "symmetry": "Ag", "allowed_in": "Raman", "gruneisen_parameter": null, "slope_cm-1_per_GPa": null, "kinetic_energy_and_motion": "F 100%; stretches Zr–F and Mn–F"}], "bulk_modulus_GPa": 67, "percent_change_of_axes_for_1_percent_of_volume": {"a": 0.24, "b": 0.5, "c": 0.26}}, "structure": {"cell": {"a": 6.68, "b": 10.944, "c": 8.29}, "sites": [["Mn", "4c", 0, 0.3082, 0.25], ["In", "4a", 0, 0, 0], ["Zr", "4c", 0, 0.6904, 0.25], ["F", "4c", 0, 0.5042, 0.25], ["F", "8f", 0, 0.3003, 0.506], ["F", "8g", 0.1825, 0.848, 0.25], ["F", "8g", 0.1975, 0.141, 0.25]], "relaxed_in": "r²SCAN+U (U = 1.7 eV on Mn)", "starting_structure": "a calculated one from the Open Quantum Materials Database"}, "ground_state": {"method": "r²SCAN+U", "program": "dft", "energy_above_hull_meV_per_atom": 12, "magnetic_order": "antiferromagnetic", "kind_of_order_is_decided_in_this_method": false}, "notes_on_the_results": {"notes": ["The line at 7 cm⁻¹ would turn imaginary within the range of volume, so its slope holds only close to the relaxed crystal.", "An imaginary frequency means that in r²SCAN+U the crystal would distort along that vibration. Moving the atoms along the vibration at 58i cm⁻¹ would lower the space group to Cmc2_1.", "No shift counts as a value, since the structure is unstable as calculated.", "Its harmonic spectrum, by frozen waves, has a mode of 66i cm⁻¹ at the zone-boundary point q = (1, 0, 0) ≡ (0, 1, 0), so the crystal may distort at 0 K, and all of this is for the undistorted structure.", "The remaining notes are on the crystal's structure and ground state.", "The magnetic order is undecided, since the lowest states are too close to rank with confidence."]}, "run_times": {"this_property": ["r²SCAN+U relaxation in a fixed cell, 9 runs (40 atoms, 72 k-points, spin-polarised): from 42 s (1 step) to 2.4 min (8 steps) on 16 vCPUs (AMD EPYC), summing to 14 min.", "r²SCAN+U finite-difference Γ-point phonons with their ground state, 3 runs (40 atoms, 24 k-points, spin-polarised): 13 to 51 min each on 16 vCPUs, summing to 99 min.", "Together these used 30 vCPU-hours."]}}